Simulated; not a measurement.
{"formula": "Cu5AuZn7", "space_group": "Imm2", "property": "optical response and colour of a metal", "method": {"name": "r²SCAN", "program": "dft", "known_error": "In our tests on 21 metals, its reflectance near 633 nm missed the measured one by 4 percentage points in the median, but by 19 to 28 in copper, TiN and AuAl₂, and in an earlier test by 38 in VN."}, "notes": ["The spectrum is that of independent particles, without local fields or spin–orbit coupling. The free electrons' damping isn't calculated, but taken as 0.1 eV. The transitions between bands are smeared by 0.1 eV, and their lifetimes, which would smooth peaks and dips, are left out.", "A reflectance is a flat surface's at normal incidence, and the colour is that of its mirror reflection in daylight. They and ε are means over polarisations. The film is free-standing and has that mean ε, and the sunlight is AM1.5G. The sphere is far smaller than the wavelength, and a value for a range is a mean over photon energy.", "r²SCAN puts the filled d bands of Cu too high, so any transitions from them begin too low, in a true metal by some tenths of an eV.", "The lowest plasmon is taken as the first energy at which ε₁ rises through zero with an ε₂ under 2, or under 5 if that zero is sharp. The strongest peak of energy loss can lie far higher. Over 8 eV ε₁ often grazes zero, so the plasmon can be many eV wide, and another zero could have counted. Its energy hasn't been tested against measurement."], "values": {"unscreened_plasma_energy_of_free_electrons_eV": 6.18, "least_unscreened_plasma_energy_over_polarisations_eV": 5.83, "polarisation_of_plasmon_and_onset": "none, as they are those of the mean ε", "lowest_plasmon_eV": 12.42, "interband_onset_eV": null, "reflectance_percent": {"450 nm": 74, "550 nm": 73, "633 nm": 74, "650 nm": 74}, "permittivity_at_633_nm": {"ε1": -20, "ε2": 28}, "interband_ε2": {"0.5 eV": 124, "0.75 eV": 53, "1 eV": 32, "1.25 eV": 34, "1.5 eV": 38, "2 eV": 26, "3 eV": 9.3, "5 eV": 4.8}, "plasmonic_quality_−ε1/ε2_at_633_nm": 0.71, "colour_CIELAB": {"L*": 89, "a*": 0, "b*": 0, "C*": 0}, "sunlight_absorbed_by_an_opaque_piece_percent": 25, "daylight_through_a_10_nm_film_percent": 16, "width_of_hyperbolic_range_eV": 0.0, "absorption_of_a_small_sphere_in_water_um2_per_um3": {"400 to 700 nm": 11, "700 to 1350 nm": 3.1}, "mean_interband_ε2_from_800_to_2500_nm": 47}, "structure": {"cell": {"a": 4.945, "b": 8.46, "c": 8.428}, "sites": [["Cu", "2a", 0, 0, 0], ["Cu", "8e", 0.2475, 0.2539, 0.008], ["Au", "2b", 0, 0.5, 0.231], ["Zn", "2a", 0, 0, 0.5208], ["Zn", "2b", 0, 0.5, 0.5639], ["Zn", "2b", 0, 0.5, 0.8927], ["Zn", "4d", 0, 0.1658, 0.2552], ["Zn", "4d", 0, 0.1844, 0.761]], "relaxed_in": "r²SCAN", "starting_structure": "a calculated one from the Alexandria database"}, "ground_state": {"method": "r²SCAN", "program": "dft", "energy_above_hull_meV_per_atom": 65, "magnetic_order": "none"}, "notes_on_the_results": {"notes": ["The free electrons' plasma energy is 6.18 eV (5.8 along a, 6.3 along b and 6.4 along c). With the transitions between bands, the lowest plasmon lies at 12.42 eV, where the mean ε₁ rises through zero and ε₂, with the free electrons' part, is 1.3.", "The mean ε₂ of the transitions between bands is already over 1 at 0.3 eV, the lowest energy that is looked at, so no onset is given. A clear window, in which it stays under 1 just above the plasmon, is looked for only where the plasmon lies under 5 eV.", "At 633 nm, depending on the polarisation, it reflects 76% along a, 71% along b and 75% along c, a contrast of 5 points.", "The absorption of a small sphere of it in water has no strong, clear peak between 0.5 and 5 eV, but rises to 110 μm² per μm³ by 5 eV. The sphere's plasmon needs ε₁ near −3.5 and a small ε₂.", "From 1.20 eV to 1.28 eV, ε₁ is negative for one polarisation and positive for another. But to count as hyperbolic it has to be larger in size than ε₂ in both, and no such range is 0.05 eV wide. Within that stretch it comes nearest at 1.24 eV, where ε is 0.78 + 40i along a, −18 + 38i along b and −36 + 30i along c."]}, "run_times": {"this_property": ["r²SCAN single point with independent-particle optics (13 atoms, 375 k-points, 157 bands, k·p interpolation between the k-points): 5.9 min on 4 vCPUs (Intel Xeon)."]}}